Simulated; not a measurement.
{"formula": "MnNiRhGa", "space_group": "F-43m", "property": "magnetocrystalline anisotropy and orbital moments", "method": {"name": "r²SCAN with spin–orbit coupling, by second variation with a local stand-in for r²SCAN's exchange–correlation kernel in the spins' response", "program": "dft", "known_error": "We haven't tested its orbital moments against measurements."}, "notes": ["Orbital moments are means over a site's atoms, within atomic spheres, in second variation, and positive where parallel to the atom's spin.", "The finest k-mesh has 729 points, with 42 empty bands and a smearing of 0.1 eV.", "The remaining notes are on the crystal's structure and ground state.", "r²SCAN can give a metal moments that are too large, or that the real one lacks, and can choose the wrong order."], "values": {"anisotropy_constant_MJ_per_m3": null, "spin_magnetisation_T": 1.11, "orbital_moments_μB": {"spins along a": {"Mn": 0.013, "Ni": 0.033, "Rh": 0.016}}}, "structure": {"cell": {"a": 5.922}, "sites": [["Mn", "4a", 0, 0, 0], ["Ni", "4c", 0.25, 0.25, 0.25], ["Rh", "4d", 0.75, 0.75, 0.75], ["Ga", "4b", 0.5, 0.5, 0.5]], "relaxed_in": "r²SCAN", "starting_structure": "a calculated one from the Open Quantum Materials Database"}, "ground_state": {"method": "r²SCAN", "program": "dft", "energy_above_hull_meV_per_atom": 14, "magnetic_order": "ferromagnetic"}, "notes_on_the_results": {"notes": ["Spin–orbit coupling is added to the collinear state by second variation. In r²SCAN the spin moments within atomic spheres are Mn 3.76, Ni 0.75, Rh 0.49 μB.", "The crystal and its order are cubic, so to second order in the coupling no direction is favoured. The fourth-order constant that is left isn't calculated. In a metal it is usually some hundredths of a MJ/m³, but can be much more where an atom has a large orbital moment."]}, "run_times": {"this_property": ["r²SCAN single point with force-theorem magnetic anisotropy (4 atoms, 9×9×9 k-mesh, spin-polarised): 19 s on 4 vCPUs (AMD EPYC)."]}}